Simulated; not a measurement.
{"formula": "ScHfNb", "space_group": "P4/nmm", "property": "magnetic ground state among collinear orders", "method": {"name": "r²SCAN", "program": "dft", "known_error": "On metals with no moment on V to Ni or in an f shell in our tests, it told rightly whether a magnet has a net moment or is an antiferromagnet in 4 of 7, gave moments to 7 of 18 that have no magnetic order, and made weak magnets' moments several times too large. Its competing phases and elements may have used any of our builds. Put on one zero, their energies agreed within 0.13 meV per atom in nine of ten, but about one magnetic run in fifty ended in another state."}, "notes": ["The moments are spins alone, and a site's is that within a sphere whose radius is about 0.4 of its atom's shortest bond.", "The values with spin–orbit coupling rest on a further run, with no atom moved and the spins started along c. All the others leave it out.", "The polarisation is averaged over about 0.1 eV.", "r²SCAN can give a metal moments that are too large, or that the real one lacks, and can choose the wrong order."], "caution": "Some of these results are doubtful; see the notes after them.", "structure": {"origin_choice": 2, "cell": {"a": 3.376, "c": 11.418}, "sites": [["Sc", "2c", 0.25, 0.25, 0.0951], ["Hf", "2c", 0.25, 0.25, 0.7181], ["Nb", "2c", 0.25, 0.25, 0.4355]], "relaxed_in": "r²SCAN", "starting_structure": "a calculated one from the Alexandria database"}, "values": {"magnetic_order": "ferromagnetic", "kind_of_order_is_decided_in_this_method": false, "net_moment_μB_per_formula_unit": 0.21, "magnetisation_T": 0.037, "site_moments_μB": {"Sc": -0.08, "Hf": 0.19}, "spin_polarisation_at_fermi_level_percent": 8, "with_spin_orbit": {"sizes_of_spin_moments_μB": {"Hf": 0.19}, "net_spin_moment_μB_per_formula_unit": 0.22}, "without_it_on_the_same_k_points": {"sizes_of_spin_moments_μB": {"Hf": 0.2}, "net_spin_moment_μB_per_formula_unit": 0.26}, "list_of_orders": [{"order": "parallel spins", "energy_meV_per_magnetic_atom": 0}, {"order": "spins opposed in all of the Hf–Hf pairs at 5.52 Å", "energy_meV_per_magnetic_atom": 13.6}, {"order": "spins opposed in all of the Sc–Sc pairs at 3.23 Å and all of the Hf–Hf pairs at 5.52 Å (0.3 μB on Sc and 0.1 μB on Hf)", "energy_meV_per_magnetic_atom": 18.0}]}, "ground_state": {"method": "r²SCAN", "program": "dft", "energy_above_hull_meV_per_atom": 75}, "notes_on_the_results": {"notes": ["By their coarse meshes of k-points, the list's energies can be several meV off.", "The magnetic order is undecided, since the lowest states are too close to rank with confidence. The values are for one of them.", "This is the lowest state found from eight collinear starts. The list's distances and energies, per Hf, are from rougher runs with fewer k-points, on the structure relaxed from parallel spins. With the two compared states relaxed and with the full k-points, the best other state (spins opposed in all of the Sc–Sc pairs at 3.23 Å and all of Hf–Hf at 5.52 Å) lies 1.3 meV per Hf higher. The list leaves out further states, from +22 up.", "The best other state has relaxed into a structure that differs from the ground state's by a strain of up to 1.7% and shifts of up to 0.07 Å. A start with parallel spins that is relaxed from there reaches no clearly lower form."]}}